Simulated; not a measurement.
{"material": "amorphous Al₀.₅Ta₀.₅O₁.₂₂N₀.₅₂ on 4H-SiC", "family": "amorphous insulators on GaN and silicon carbide", "design": {"channel": "4H-SiC", "host": "Al", "guest": "Ta", "share": 0.5, "nitrogen": 0.3}, "what": "one periodic stack of amorphous Al₀.₅Ta₀.₅O₁.₂₂N₀.₅₂ and 4H-SiC(0001), with two interfaces", "formula": "Al20Ta20C120H24N24O56Si120", "method": "Quenched from the melt with the learned potential PET-MAD, and partly relaxed in r²SCAN with the channel's inner planes held. The barriers use this stack's line-up, HSE06 edges for the channel, and dielectric-dependent PBE0 edges for the vibrating glass. The channel is two mirrored halves, whose backs are capped with hydrogen and face each other across a gap.", "check_against_measurements": {"summary": "Barriers for holes were compared with 18 photoemission values from three groups, mostly of simple oxides on GaN. A change of insulator within one group's values was 0.63 eV off, against 1.03 eV for predicting no change, but among the metal oxides alone it was hardly better than predicting no change. Barriers for electrons failed the same check (1.6 eV off, no better than no change), and oxynitrides, the interface's own dipole and the other properties are unchecked.", "properties": {"barrier for holes": {"bar": "missed, with an error in a change of 0.63 eV, where 0.5 was allowed and predicting no change gives 1.03", "least_change_taken_as_resolved": "0.65 eV"}}, "failed": {"barrier for electrons": "an error in a change of 1.63 eV, against a bar of 0.50 and 1.60 for predicting no change"}}, "known_limit": "Against 12 measured cases on GaN and SiC, ten of this method's conduction edges were within about 0.8 eV, as often high as low. MgO's was about 3 eV too low, and that of an oxide of Al and Ti 1.5 eV too high. So a change in the barrier for electrons between insulators was no better than predicting none.", "caveats": ["By our own rule, a cell is partly crystallised if its cations' strongest Bragg peak is over half a perfect crystal's. Glassy ones have 0.15 to 0.4 of it, and some lie between.", "The hybrid's gaps of these glasses can miss those of real films by about 2 eV either way. Silica's is 9.9 eV against a measured 8.9 (Afanas'ev and Stesmans, 2000), and MgO's barriers on GaN are 2.3 eV for holes and 0.1 for electrons, against a measured 1.2 and 2.8 (Supardan and colleagues, 2019)."], "against_photoemission": "This very pair wasn't compared. In the check's Al₂O₃ on 4H-SiC, the insulator's conduction edge over the channel's valence edge is 0.82 eV below one group's measured value, and the barrier for holes is 0.71 eV above one group's measured value. In the check's Al₂Hf₂O₇ on 4H-SiC, the insulator's conduction edge over the channel's valence edge is 0.24 eV below one group's measured value, and the barrier for holes is 1.01 eV above one group's measured value. Nitrogen moves the valence edge, and this design may miss by another amount.", "quench_ps": 13.8, "partly_crystallised": false, "strongest_bragg_peak_of_the_cations": 0.38, "barriers_ev": {"electrons": -0.034, "holes": 1.375}, "r2scan_gap_at_one_k_point_ev": 1.293, "largest_force_left_ev_angstrom": 0.257, "structure_from_learned_potential": {"lattice_angstrom": [[9.228, 5.328, 0.0], [-9.228, 5.328, 0.0], [0.0, 0.0, 45.034]], "sites_fractional": [["Si", 0.9988, 0.5055, 0.6097], ["Si", 0.1697, 0.8368, 0.6084], ["Si", 0.9975, 0.0022, 0.6084], ["Si", 0.1647, 0.3371, 0.609], ["Si", 0.3308, 0.6665, 0.6102], ["Si", 0.332, 0.1744, 0.6094], ["Si", 0.4981, 0.5037, 0.6112], ["Si", 0.6636, 0.8357, 0.6098], ["Si", 0.4983, 0.0057, 0.6077], ["Si", 0.6697, 0.3408, 0.6093], ["Si", 0.8359, 0.67, 0.6092], ["Si", 0.8296, 0.1679, 0.6059], ["C", 0.1657, 0.6686, 0.5945], ["C", 0.3324, 0.0062, 0.5944], ["C", 0.1644, 0.1698, 0.5947], ["C", 0.3334, 0.5016, 0.5949], ["C", 0.4983, 0.8365, 0.5955], ["C", 0.5008, 0.3385, 0.5956], ["C", 0.6667, 0.6694, 0.5963], ["C", 0.8301, 0.0005, 0.5943], ["C", 0.6653, 0.1713, 0.5938], ["C", 0.8341, 0.5047, 0.5946], ["C", 0.0006, 0.8361, 0.5949], ["C", 0.998, 0.3372, 0.5947], ["Si", 0.1664, 0.6666, 0.553], ["Si", 0.333, 0.0011, 0.5527], ["Si", 0.1666, 0.1673, 0.5529], ["Si", 0.3336, 0.5001, 0.5532], ["Si", 0.4995, 0.8335, 0.5532], ["Si", 0.4999, 0.3344, 0.5533], ["Si", 0.6662, 0.6667, 0.5535], ["Si", 0.8325, 0.9995, 0.5525], ["Si", 0.6661, 0.1676, 0.5523], ["Si", 0.8336, 0.501, 0.5528], ["Si", 0.0001, 0.8335, 0.5529], ["Si", 0.0003, 0.3347, 0.5527], ["C", 0.1667, 0.5, 0.5388], ["C", 0.3333, 0.8333, 0.5388], ["C", 0.1667, 1.0, 0.5388], ["C", 0.3333, 0.3333, 0.5388], ["C", 0.5, 0.6667, 0.5388], ["C", 0.5, 0.1667, 0.5388], ["C", 0.6667, 0.5, 0.5388], ["C", 0.8333, 0.8333, 0.5388], ["C", 0.6667, 1.0, 0.5388], ["C", 0.8333, 0.3333, 0.5388], ["C", 0.0, 0.6667, 0.5388], ["C", 0.0, 0.1667, 0.5388], ["Si", 0.1667, 0.5, 0.4967], ["Si", 0.3333, 0.8333, 0.4967], ["Si", 0.1667, 1.0, 0.4967], ["Si", 0.3333, 0.3333, 0.4967], ["Si", 0.5, 0.6667, 0.4967], ["Si", 0.5, 0.1667, 0.4967], ["Si", 0.6667, 0.5, 0.4967], ["Si", 0.8333, 0.8333, 0.4967], ["Si", 0.6667, 1.0, 0.4967], ["Si", 0.8333, 0.3333, 0.4967], ["Si", 0.0, 0.6667, 0.4967], ["Si", 0.0, 0.1667, 0.4967], ["C", 0.1667, 0.6667, 0.4827], ["C", 0.3333, 0.0, 0.4827], ["C", 0.1667, 0.1667, 0.4827], ["C", 0.3333, 0.5, 0.4827], ["C", 0.5, 0.8333, 0.4827], ["C", 0.5, 0.3333, 0.4827], ["C", 0.6667, 0.6667, 0.4827], ["C", 0.8333, 0.0, 0.4827], ["C", 0.6667, 0.1667, 0.4827], ["C", 0.8333, 0.5, 0.4827], ["C", 0.0, 0.8333, 0.4827], ["C", 0.0, 0.3333, 0.4827], ["Si", 0.1667, 0.6667, 0.4408], ["Si", 0.3333, 0.0, 0.4408], ["Si", 0.1667, 0.1667, 0.4408], ["Si", 0.3333, 0.5, 0.4408], ["Si", 0.5, 0.8333, 0.4408], ["Si", 0.5, 0.3333, 0.4408], ["Si", 0.6667, 0.6667, 0.4408], ["Si", 0.8333, 0.0, 0.4408], ["Si", 0.6667, 0.1667, 0.4408], ["Si", 0.8333, 0.5, 0.4408], ["Si", 0.0, 0.8333, 0.4408], ["Si", 0.0, 0.3333, 0.4408], ["C", 1.0, 0.5, 0.4269], ["C", 0.1667, 0.8333, 0.4269], ["C", 0.0, 0.0, 0.4269], ["C", 0.1667, 0.3333, 0.4269], ["C", 0.3333, 0.6667, 0.4269], ["C", 0.3333, 0.1667, 0.4269], ["C", 0.5, 0.5, 0.4269], ["C", 0.6667, 0.8333, 0.4269], ["C", 0.5, 1.0, 0.4269], ["C", 0.6667, 0.3333, 0.4269], ["C", 0.8333, 0.6667, 0.4269], ["C", 0.8333, 0.1667, 0.4269], ["Si", 1.0, 0.5, 0.3849], ["Si", 0.1667, 0.8333, 0.3849], ["Si", 0.0, 0.0, 0.3849], ["Si", 0.1667, 0.3333, 0.3849], ["Si", 0.3333, 0.6667, 0.3849], ["Si", 0.3333, 0.1667, 0.3849], ["Si", 0.5, 0.5, 0.3849], ["Si", 0.6667, 0.8333, 0.3849], ["Si", 0.5, 1.0, 0.3849], ["Si", 0.6667, 0.3333, 0.3849], ["Si", 0.8333, 0.6667, 0.3849], ["Si", 0.8333, 0.1667, 0.3849], ["C", 0.1667, 0.6667, 0.3709], ["C", 0.3333, 0.0, 0.3709], ["C", 0.1667, 0.1667, 0.3709], ["C", 0.3333, 0.5, 0.3709], ["C", 0.5, 0.8333, 0.3709], ["C", 0.5, 0.3333, 0.3709], ["C", 0.6667, 0.6667, 0.3709], ["C", 0.8333, 0.0, 0.3709], ["C", 0.6667, 0.1667, 0.3709], ["C", 0.8333, 0.5, 0.3709], ["C", 0.0, 0.8333, 0.3709], ["C", 0.0, 0.3333, 0.3709], ["H", 0.1667, 0.6667, 0.3471], ["H", 0.3333, 0.0, 0.3471], ["H", 0.1667, 0.1667, 0.3471], ["H", 0.3333, 0.5, 0.3471], ["H", 0.5, 0.8333, 0.3471], ["H", 0.5, 0.3333, 0.3471], ["H", 0.6667, 0.6667, 0.3471], ["H", 0.8333, 0.0, 0.3471], ["H", 0.6667, 0.1667, 0.3471], ["H", 0.8333, 0.5, 0.3471], ["H", 0.0, 0.8333, 0.3471], ["H", 0.0, 0.3333, 0.3471], ["Si", 0.009, 0.5049, 0.9989], ["Si", 0.1714, 0.8365, 0.0012], ["Si", 0.0027, 0.0074, 0.9995], ["Si", 0.1687, 0.338, 0.0015], ["Si", 0.3407, 0.6727, 0.0007], ["Si", 0.3319, 0.1679, 0.0], ["Si", 0.5051, 0.5042, 0.9998], ["Si", 0.6675, 0.8333, 0.0], ["Si", 0.4985, 0.0016, 0.0001], ["Si", 0.6688, 0.3345, 0.0008], ["Si", 0.8451, 0.6705, 0.9967], ["Si", 0.8346, 0.1712, 0.0023], ["C", 0.1718, 0.6701, 0.0148], ["C", 0.3344, 0.0043, 0.0148], ["C", 0.1691, 0.1713, 0.0145], ["C", 0.3387, 0.5037, 0.0138], ["C", 0.5046, 0.8378, 0.0147], ["C", 0.501, 0.3355, 0.0134], ["C", 0.6738, 0.668, 0.0126], ["C", 0.8337, 0.0014, 0.0138], ["C", 0.6661, 0.168, 0.0142], ["C", 0.8382, 0.5018, 0.0126], ["C", 0.0036, 0.8384, 0.013], ["C", 0.0026, 0.3372, 0.0151], ["Si", 0.1674, 0.6671, 0.0561], ["Si", 0.3332, 0.0006, 0.0562], ["Si", 0.167, 0.1671, 0.0561], ["Si", 0.3345, 0.5007, 0.056], ["Si", 0.5006, 0.8342, 0.0561], ["Si", 0.4999, 0.3338, 0.0558], ["Si", 0.6683, 0.6667, 0.0552], ["Si", 0.8332, 0.9998, 0.0558], ["Si", 0.6662, 0.1667, 0.0561], ["Si", 0.8346, 0.5007, 0.0552], ["Si", 0.0002, 0.834, 0.0553], ["Si", 0.0005, 0.3344, 0.0564], ["C", 0.1667, 0.5, 0.0698], ["C", 0.3333, 0.8333, 0.0698], ["C", 0.1667, 1.0, 0.0698], ["C", 0.3333, 0.3333, 0.0698], ["C", 0.5, 0.6667, 0.0698], ["C", 0.5, 0.1667, 0.0698], ["C", 0.6667, 0.5, 0.0698], ["C", 0.8333, 0.8333, 0.0698], ["C", 0.6667, 1.0, 0.0698], ["C", 0.8333, 0.3333, 0.0698], ["C", 0.0, 0.6667, 0.0698], ["C", 0.0, 0.1667, 0.0698], ["Si", 0.1667, 0.5, 0.1118], ["Si", 0.3333, 0.8333, 0.1118], ["Si", 0.1667, 1.0, 0.1118], ["Si", 0.3333, 0.3333, 0.1118], ["Si", 0.5, 0.6667, 0.1118], ["Si", 0.5, 0.1667, 0.1118], ["Si", 0.6667, 0.5, 0.1118], ["Si", 0.8333, 0.8333, 0.1118], ["Si", 0.6667, 1.0, 0.1118], ["Si", 0.8333, 0.3333, 0.1118], ["Si", 0.0, 0.6667, 0.1118], ["Si", 0.0, 0.1667, 0.1118], ["C", 0.1667, 0.6667, 0.1258], ["C", 0.3333, 0.0, 0.1258], ["C", 0.1667, 0.1667, 0.1258], ["C", 0.3333, 0.5, 0.1258], ["C", 0.5, 0.8333, 0.1258], ["C", 0.5, 0.3333, 0.1258], ["C", 0.6667, 0.6667, 0.1258], ["C", 0.8333, 0.0, 0.1258], ["C", 0.6667, 0.1667, 0.1258], ["C", 0.8333, 0.5, 0.1258], ["C", 0.0, 0.8333, 0.1258], ["C", 0.0, 0.3333, 0.1258], ["Si", 0.1667, 0.6667, 0.1677], ["Si", 0.3333, 0.0, 0.1677], ["Si", 0.1667, 0.1667, 0.1677], ["Si", 0.3333, 0.5, 0.1677], ["Si", 0.5, 0.8333, 0.1677], ["Si", 0.5, 0.3333, 0.1677], ["Si", 0.6667, 0.6667, 0.1677], ["Si", 0.8333, 0.0, 0.1677], ["Si", 0.6667, 0.1667, 0.1677], ["Si", 0.8333, 0.5, 0.1677], ["Si", 0.0, 0.8333, 0.1677], ["Si", 0.0, 0.3333, 0.1677], ["C", 1.0, 0.5, 0.1816], ["C", 0.1667, 0.8333, 0.1816], ["C", 0.0, 0.0, 0.1816], ["C", 0.1667, 0.3333, 0.1816], ["C", 0.3333, 0.6667, 0.1816], ["C", 0.3333, 0.1667, 0.1816], ["C", 0.5, 0.5, 0.1816], ["C", 0.6667, 0.8333, 0.1816], ["C", 0.5, 1.0, 0.1816], ["C", 0.6667, 0.3333, 0.1816], ["C", 0.8333, 0.6667, 0.1816], ["C", 0.8333, 0.1667, 0.1816], ["Si", 1.0, 0.5, 0.2236], ["Si", 0.1667, 0.8333, 0.2236], ["Si", 0.0, 0.0, 0.2236], ["Si", 0.1667, 0.3333, 0.2236], ["Si", 0.3333, 0.6667, 0.2236], ["Si", 0.3333, 0.1667, 0.2236], ["Si", 0.5, 0.5, 0.2236], ["Si", 0.6667, 0.8333, 0.2236], ["Si", 0.5, 1.0, 0.2236], ["Si", 0.6667, 0.3333, 0.2236], ["Si", 0.8333, 0.6667, 0.2236], ["Si", 0.8333, 0.1667, 0.2236], ["C", 0.1667, 0.6667, 0.2376], ["C", 0.3333, 0.0, 0.2376], ["C", 0.1667, 0.1667, 0.2376], ["C", 0.3333, 0.5, 0.2376], ["C", 0.5, 0.8333, 0.2376], ["C", 0.5, 0.3333, 0.2376], ["C", 0.6667, 0.6667, 0.2376], ["C", 0.8333, 0.0, 0.2376], ["C", 0.6667, 0.1667, 0.2376], ["C", 0.8333, 0.5, 0.2376], ["C", 0.0, 0.8333, 0.2376], ["C", 0.0, 0.3333, 0.2376], ["H", 0.1667, 0.6667, 0.2614], ["H", 0.3333, 0.0, 0.2614], ["H", 0.1667, 0.1667, 0.2614], ["H", 0.3333, 0.5, 0.2614], ["H", 0.5, 0.8333, 0.2614], ["H", 0.5, 0.3333, 0.2614], ["H", 0.6667, 0.6667, 0.2614], ["H", 0.8333, 0.0, 0.2614], ["H", 0.6667, 0.1667, 0.2614], ["H", 0.8333, 0.5, 0.2614], ["H", 0.0, 0.8333, 0.2614], ["H", 0.0, 0.3333, 0.2614], ["O", 0.1598, 0.3499, 0.965], ["Al", 0.3396, 0.8343, 0.9463], ["O", 0.472, 0.6567, 0.6981], ["N", 0.1858, 0.8388, 0.6465], ["N", 0.494, 0.5043, 0.6504], ["O", 0.0651, 0.0255, 0.8089], ["O", 0.8161, 0.0192, 0.784], ["O", 0.6509, 0.8113, 0.964], ["N", 0.256, 0.939, 0.8102], ["O", 0.4816, 0.8325, 0.8052], ["O", 0.1752, 0.5746, 0.6993], ["N", 0.6567, 0.2135, 0.8916], ["Ta", 0.1329, 0.6299, 0.8804], ["Al", 0.1687, 0.0551, 0.9371], ["Ta", 0.5178, 0.7036, 0.932], ["N", 0.4532, 0.9975, 0.8604], ["O", 0.067, 0.3691, 0.9154], ["O", 0.0013, 0.1276, 0.8659], ["Al", 0.6289, 0.669, 0.676], ["Al", 0.9649, 0.8392, 0.6701], ["O", 0.0026, 0.717, 0.6923], ["Al", 0.796, 0.9804, 0.673], ["N", 0.6791, 0.3483, 0.6477], ["Ta", 0.5315, 0.0516, 0.719], ["O", 0.4761, 0.9915, 0.9647], ["O", 0.1531, 0.1893, 0.915], ["Al", 0.7744, 0.427, 0.8818], ["Ta", 0.5334, 0.3584, 0.9381], ["Al", 0.3261, 0.5026, 0.6668], ["N", 0.2923, 0.5607, 0.7551], ["Ta", 0.0443, 0.5214, 0.7425], ["O", 0.3315, 0.7229, 0.8686], ["Al", 0.6899, 0.331, 0.819], ["O", 0.2264, 0.6218, 0.8134], ["O", 0.3533, 0.5397, 0.917], ["O", 0.9794, 0.5004, 0.7823], ["O", 0.6755, 0.4039, 0.7863], ["O", 0.1913, 0.6991, 0.9212], ["O", 0.4044, 0.2092, 0.9114], ["Ta", 0.6413, 0.014, 0.7812], ["O", 0.9131, 0.8412, 0.8576], ["N", 0.3313, 0.1865, 0.6483], ["N", 0.5057, 0.8802, 0.7484], ["N", 0.1536, 0.0012, 0.6931], ["Al", 0.8506, 0.1991, 0.7175], ["O", 0.4925, 0.8682, 0.9178], ["N", 0.6714, 0.0394, 0.6941], ["O", 0.4247, 0.1283, 0.756], ["N", 0.1518, 0.3338, 0.6475], ["O", 0.1781, 0.7255, 0.743], ["Al", 0.9783, 0.3206, 0.6626], ["Al", 0.3792, 0.6332, 0.7929], ["O", 0.8436, 0.1836, 0.9661], ["Al", 0.0188, 0.7146, 0.935], ["O", 0.0364, 0.5176, 0.9632], ["N", 0.9604, 0.1537, 0.6921], ["Al", 0.1877, 0.5133, 0.9428], ["Ta", 0.4576, 0.1819, 0.872], ["O", 0.1824, 0.8349, 0.9646], ["O", 0.8507, 0.6732, 0.6464], ["O", 0.0162, 0.3296, 0.7377], ["Ta", 0.2397, 0.0651, 0.7774], ["Ta", 0.3692, 0.724, 0.7236], ["O", 0.8841, 0.5032, 0.7236], ["Al", 0.005, 0.1356, 0.7901], ["O", 0.8739, 0.6725, 0.9612], ["Ta", 0.6006, 0.0173, 0.8864], ["N", 0.9875, 0.9985, 0.6464], ["Al", 0.5131, 0.3167, 0.7694], ["Al", 0.5198, 0.3476, 0.6671], ["O", 0.6497, 0.3248, 0.9639], ["Al", 0.6618, 0.1749, 0.6653], ["Ta", 0.9825, 0.1799, 0.9408], ["O", 0.0807, 0.8894, 0.9183], ["O", 0.6588, 0.4622, 0.9088], ["Ta", 0.3253, 0.8257, 0.8318], ["N", 0.3407, 0.8883, 0.7031], ["O", 0.7047, 0.9631, 0.8587], ["O", 0.1188, 0.9224, 0.7517], ["O", 0.2461, 0.0733, 0.8641], ["N", 0.5099, 0.1861, 0.6926], ["N", 0.0177, 0.0436, 0.9622], ["N", 0.9938, 0.5036, 0.6491], ["Ta", 0.1253, 0.1565, 0.6741], ["O", 0.8193, 0.1672, 0.6433], ["O", 0.6791, 0.769, 0.9031], ["Ta", 0.8307, 0.927, 0.8808], ["O", 0.0121, 0.2802, 0.8107], ["O", 0.6426, 0.1461, 0.8083], ["O", 0.1098, 0.4528, 0.8622], ["O", 0.7134, 0.1577, 0.7478], ["N", 0.5657, 0.3467, 0.8479], ["O", 0.4475, 0.4028, 0.7465], ["Ta", 0.8406, 0.5105, 0.6798], ["Ta", 0.2633, 0.3702, 0.7402], ["N", 0.158, 0.1987, 0.7637], ["N", 0.3496, 0.6761, 0.9627], ["O", 0.3105, 0.351, 0.8585], ["O", 0.8339, 0.0563, 0.9123], ["O", 0.9393, 0.5708, 0.9009], ["N", 0.1168, 0.7489, 0.851], ["O", 0.382, 0.254, 0.8004], ["O", 0.5044, 0.0325, 0.6441], ["O", 0.4538, 0.5455, 0.8106], ["O", 0.5114, 0.5032, 0.9613], ["Al", 0.4331, 0.393, 0.8275], ["O", 0.8012, 0.8229, 0.689], ["Ta", 0.0207, 0.4517, 0.82], ["Ta", 0.1102, 0.9288, 0.8404], ["Ta", 0.1468, 0.2992, 0.8807], ["N", 0.3187, 0.6511, 0.6472], ["O", 0.8363, 0.3169, 0.6884], ["O", 0.6677, 0.5153, 0.6902], ["Ta", 0.3206, 0.015, 0.6698], ["Al", 0.1443, 0.8463, 0.719], ["N", 0.856, 0.4217, 0.8434], ["Al", 0.1717, 0.6649, 0.6637], ["O", 0.3281, 0.1722, 0.9631], ["O", 0.6671, 0.8378, 0.6466], ["O", 0.2714, 0.3509, 0.6974]]}, "structure_after_r2scan": {"lattice_angstrom": [[9.228, 5.328, 0.0], [-9.228, 5.328, 0.0], [0.0, 0.0, 45.034]], "sites_fractional": [["Si", 0.9978, 0.5002, 0.6092], ["Si", 0.1687, 0.8315, 0.6081], ["Si", 0.9965, 0.9967, 0.6082], ["Si", 0.1641, 0.3317, 0.6089], ["Si", 0.3303, 0.6615, 0.61], ["Si", 0.3319, 0.169, 0.609], ["Si", 0.4977, 0.4988, 0.6108], ["Si", 0.6634, 0.8311, 0.6093], ["Si", 0.4985, 0.001, 0.6072], ["Si", 0.6691, 0.3355, 0.6091], ["Si", 0.8349, 0.6651, 0.6087], ["Si", 0.8292, 0.1634, 0.6056], ["C", 0.1653, 0.6643, 0.5944], ["C", 0.3321, 0.0014, 0.5943], ["C", 0.1641, 0.1652, 0.5948], ["C", 0.3328, 0.4971, 0.5948], ["C", 0.4978, 0.8321, 0.5954], ["C", 0.5006, 0.3342, 0.5955], ["C", 0.6662, 0.6652, 0.5961], ["C", 0.83, 0.9969, 0.5942], ["C", 0.6652, 0.1673, 0.5936], ["C", 0.8332, 0.5002, 0.5945], ["C", 0.0, 0.8316, 0.5947], ["C", 0.9978, 0.3329, 0.5947], ["Si", 0.1662, 0.6659, 0.5528], ["Si", 0.3329, 0.0003, 0.5526], ["Si", 0.1665, 0.1666, 0.5528], ["Si", 0.3334, 0.4993, 0.5531], ["Si", 0.4994, 0.8327, 0.5531], ["Si", 0.5, 0.3337, 0.5532], ["Si", 0.6662, 0.666, 0.5533], ["Si", 0.8324, 0.9989, 0.5524], ["Si", 0.6661, 0.167, 0.5522], ["Si", 0.8335, 0.5002, 0.5527], ["Si", 0.0, 0.8328, 0.5528], ["Si", 0.0002, 0.334, 0.5526], ["C", 0.1667, 0.5, 0.5388], ["C", 0.3333, 0.8333, 0.5388], ["C", 0.1667, 1.0, 0.5388], ["C", 0.3333, 0.3333, 0.5388], ["C", 0.5, 0.6667, 0.5388], ["C", 0.5, 0.1667, 0.5388], ["C", 0.6667, 0.5, 0.5388], ["C", 0.8333, 0.8333, 0.5388], ["C", 0.6667, 1.0, 0.5388], ["C", 0.8333, 0.3333, 0.5388], ["C", 0.0, 0.6667, 0.5388], ["C", 0.0, 0.1667, 0.5388], ["Si", 0.1667, 0.5, 0.4967], ["Si", 0.3333, 0.8333, 0.4967], ["Si", 0.1667, 1.0, 0.4967], ["Si", 0.3333, 0.3333, 0.4967], ["Si", 0.5, 0.6667, 0.4967], ["Si", 0.5, 0.1667, 0.4967], ["Si", 0.6667, 0.5, 0.4967], ["Si", 0.8333, 0.8333, 0.4967], ["Si", 0.6667, 1.0, 0.4967], ["Si", 0.8333, 0.3333, 0.4967], ["Si", 0.0, 0.6667, 0.4967], ["Si", 0.0, 0.1667, 0.4967], ["C", 0.1667, 0.6667, 0.4827], ["C", 0.3333, 0.0, 0.4827], ["C", 0.1667, 0.1667, 0.4827], ["C", 0.3333, 0.5, 0.4827], ["C", 0.5, 0.8333, 0.4827], ["C", 0.5, 0.3333, 0.4827], ["C", 0.6667, 0.6667, 0.4827], ["C", 0.8333, 0.0, 0.4827], ["C", 0.6667, 0.1667, 0.4827], ["C", 0.8333, 0.5, 0.4827], ["C", 0.0, 0.8333, 0.4827], ["C", 0.0, 0.3333, 0.4827], ["Si", 0.1667, 0.6667, 0.4408], ["Si", 0.3333, 0.0, 0.4408], ["Si", 0.1667, 0.1667, 0.4408], ["Si", 0.3333, 0.5, 0.4408], ["Si", 0.5, 0.8333, 0.4408], ["Si", 0.5, 0.3333, 0.4408], ["Si", 0.6667, 0.6667, 0.4408], ["Si", 0.8333, 0.0, 0.4408], ["Si", 0.6667, 0.1667, 0.4408], ["Si", 0.8333, 0.5, 0.4408], ["Si", 0.0, 0.8333, 0.4408], ["Si", 0.0, 0.3333, 0.4408], ["C", 1.0, 0.5, 0.4269], ["C", 0.1667, 0.8333, 0.4269], ["C", 0.0, 0.0, 0.4269], ["C", 0.1667, 0.3333, 0.4269], ["C", 0.3333, 0.6667, 0.4269], ["C", 0.3333, 0.1667, 0.4269], ["C", 0.5, 0.5, 0.4269], ["C", 0.6667, 0.8333, 0.4269], ["C", 0.5, 1.0, 0.4269], ["C", 0.6667, 0.3333, 0.4269], ["C", 0.8333, 0.6667, 0.4269], ["C", 0.8333, 0.1667, 0.4269], ["Si", 1.0, 0.5, 0.3849], ["Si", 0.1667, 0.8333, 0.3849], ["Si", 0.0, 0.0, 0.3849], ["Si", 0.1667, 0.3333, 0.3849], ["Si", 0.3333, 0.6667, 0.3849], ["Si", 0.3333, 0.1667, 0.3849], ["Si", 0.5, 0.5, 0.3849], ["Si", 0.6667, 0.8333, 0.3849], ["Si", 0.5, 1.0, 0.3849], ["Si", 0.6667, 0.3333, 0.3849], ["Si", 0.8333, 0.6667, 0.3849], ["Si", 0.8333, 0.1667, 0.3849], ["C", 0.1667, 0.6667, 0.3709], ["C", 0.3333, 0.0, 0.3709], ["C", 0.1667, 0.1667, 0.3709], ["C", 0.3333, 0.5, 0.3709], ["C", 0.5, 0.8333, 0.3709], ["C", 0.5, 0.3333, 0.3709], ["C", 0.6667, 0.6667, 0.3709], ["C", 0.8333, 0.0, 0.3709], ["C", 0.6667, 0.1667, 0.3709], ["C", 0.8333, 0.5, 0.3709], ["C", 0.0, 0.8333, 0.3709], ["C", 0.0, 0.3333, 0.3709], ["H", 0.1667, 0.6667, 0.3471], ["H", 0.3333, 0.0, 0.3471], ["H", 0.1667, 0.1667, 0.3471], ["H", 0.3333, 0.5, 0.3471], ["H", 0.5, 0.8333, 0.3471], ["H", 0.5, 0.3333, 0.3471], ["H", 0.6667, 0.6667, 0.3471], ["H", 0.8333, 0.0, 0.3471], ["H", 0.6667, 0.1667, 0.3471], ["H", 0.8333, 0.5, 0.3471], ["H", 0.0, 0.8333, 0.3471], ["H", 0.0, 0.3333, 0.3471], ["Si", 0.0071, 0.5022, 0.998], ["Si", 0.1696, 0.8411, 0.9993], ["Si", 0.0004, 0.0032, 0.0004], ["Si", 0.1669, 0.3338, 0.0025], ["Si", 0.3369, 0.6702, 0.9998], ["Si", 0.3312, 0.1677, 0.0014], ["Si", 0.5032, 0.5006, 0.9995], ["Si", 0.6645, 0.8297, 0.0003], ["Si", 0.4965, 0.9977, 0.9995], ["Si", 0.6667, 0.3312, 0.0007], ["Si", 0.8425, 0.6668, 0.9967], ["Si", 0.8334, 0.1682, 0.0024], ["C", 0.1691, 0.6719, 0.013], ["C", 0.3338, 0.0029, 0.0144], ["C", 0.167, 0.1681, 0.0153], ["C", 0.337, 0.5021, 0.0135], ["C", 0.5016, 0.8345, 0.0144], ["C", 0.5009, 0.3345, 0.0138], ["C", 0.6721, 0.6651, 0.0124], ["C", 0.8312, 0.9984, 0.0139], ["C", 0.6645, 0.1649, 0.0137], ["C", 0.8364, 0.4987, 0.0121], ["C", 0.0012, 0.8351, 0.0129], ["C", 0.0011, 0.3356, 0.015], ["Si", 0.1669, 0.6679, 0.0553], ["Si", 0.3329, 0.9999, 0.0561], ["Si", 0.1666, 0.1665, 0.0566], ["Si", 0.3345, 0.5007, 0.0559], ["Si", 0.5, 0.8336, 0.0559], ["Si", 0.5, 0.3338, 0.056], ["Si", 0.6681, 0.666, 0.0552], ["Si", 0.8326, 0.9991, 0.0559], ["Si", 0.6658, 0.1659, 0.056], ["Si", 0.8343, 0.4999, 0.055], ["Si", 0.0, 0.8333, 0.0553], ["Si", 0.0001, 0.3343, 0.0563], ["C", 0.1667, 0.5, 0.0698], ["C", 0.3333, 0.8333, 0.0698], ["C", 0.1667, 1.0, 0.0698], ["C", 0.3333, 0.3333, 0.0698], ["C", 0.5, 0.6667, 0.0698], ["C", 0.5, 0.1667, 0.0698], ["C", 0.6667, 0.5, 0.0698], ["C", 0.8333, 0.8333, 0.0698], ["C", 0.6667, 1.0, 0.0698], ["C", 0.8333, 0.3333, 0.0698], ["C", 0.0, 0.6667, 0.0698], ["C", 0.0, 0.1667, 0.0698], ["Si", 0.1667, 0.5, 0.1118], ["Si", 0.3333, 0.8333, 0.1118], ["Si", 0.1667, 1.0, 0.1118], ["Si", 0.3333, 0.3333, 0.1118], ["Si", 0.5, 0.6667, 0.1118], ["Si", 0.5, 0.1667, 0.1118], ["Si", 0.6667, 0.5, 0.1118], ["Si", 0.8333, 0.8333, 0.1118], ["Si", 0.6667, 1.0, 0.1118], ["Si", 0.8333, 0.3333, 0.1118], ["Si", 0.0, 0.6667, 0.1118], ["Si", 0.0, 0.1667, 0.1118], ["C", 0.1667, 0.6667, 0.1258], ["C", 0.3333, 0.0, 0.1258], ["C", 0.1667, 0.1667, 0.1258], ["C", 0.3333, 0.5, 0.1258], ["C", 0.5, 0.8333, 0.1258], ["C", 0.5, 0.3333, 0.1258], ["C", 0.6667, 0.6667, 0.1258], ["C", 0.8333, 0.0, 0.1258], ["C", 0.6667, 0.1667, 0.1258], ["C", 0.8333, 0.5, 0.1258], ["C", 0.0, 0.8333, 0.1258], ["C", 0.0, 0.3333, 0.1258], ["Si", 0.1667, 0.6667, 0.1677], ["Si", 0.3333, 0.0, 0.1677], ["Si", 0.1667, 0.1667, 0.1677], ["Si", 0.3333, 0.5, 0.1677], ["Si", 0.5, 0.8333, 0.1677], ["Si", 0.5, 0.3333, 0.1677], ["Si", 0.6667, 0.6667, 0.1677], ["Si", 0.8333, 0.0, 0.1677], ["Si", 0.6667, 0.1667, 0.1677], ["Si", 0.8333, 0.5, 0.1677], ["Si", 0.0, 0.8333, 0.1677], ["Si", 0.0, 0.3333, 0.1677], ["C", 1.0, 0.5, 0.1816], ["C", 0.1667, 0.8333, 0.1816], ["C", 0.0, 0.0, 0.1816], ["C", 0.1667, 0.3333, 0.1816], ["C", 0.3333, 0.6667, 0.1816], ["C", 0.3333, 0.1667, 0.1816], ["C", 0.5, 0.5, 0.1816], ["C", 0.6667, 0.8333, 0.1816], ["C", 0.5, 1.0, 0.1816], ["C", 0.6667, 0.3333, 0.1816], ["C", 0.8333, 0.6667, 0.1816], ["C", 0.8333, 0.1667, 0.1816], ["Si", 1.0, 0.5, 0.2236], ["Si", 0.1667, 0.8333, 0.2236], ["Si", 0.0, 0.0, 0.2236], ["Si", 0.1667, 0.3333, 0.2236], ["Si", 0.3333, 0.6667, 0.2236], ["Si", 0.3333, 0.1667, 0.2236], ["Si", 0.5, 0.5, 0.2236], ["Si", 0.6667, 0.8333, 0.2236], ["Si", 0.5, 1.0, 0.2236], ["Si", 0.6667, 0.3333, 0.2236], ["Si", 0.8333, 0.6667, 0.2236], ["Si", 0.8333, 0.1667, 0.2236], ["C", 0.1667, 0.6667, 0.2376], ["C", 0.3333, 0.0, 0.2376], ["C", 0.1667, 0.1667, 0.2376], ["C", 0.3333, 0.5, 0.2376], ["C", 0.5, 0.8333, 0.2376], ["C", 0.5, 0.3333, 0.2376], ["C", 0.6667, 0.6667, 0.2376], ["C", 0.8333, 0.0, 0.2376], ["C", 0.6667, 0.1667, 0.2376], ["C", 0.8333, 0.5, 0.2376], ["C", 0.0, 0.8333, 0.2376], ["C", 0.0, 0.3333, 0.2376], ["H", 0.1667, 0.6667, 0.2614], ["H", 0.3333, 0.0, 0.2614], ["H", 0.1667, 0.1667, 0.2614], ["H", 0.3333, 0.5, 0.2614], ["H", 0.5, 0.8333, 0.2614], ["H", 0.5, 0.3333, 0.2614], ["H", 0.6667, 0.6667, 0.2614], ["H", 0.8333, 0.0, 0.2614], ["H", 0.6667, 0.1667, 0.2614], ["H", 0.8333, 0.5, 0.2614], ["H", 0.0, 0.8333, 0.2614], ["H", 0.0, 0.3333, 0.2614], ["O", 0.1577, 0.337, 0.966], ["Al", 0.336, 0.8304, 0.9444], ["O", 0.4692, 0.6413, 0.6977], ["N", 0.1819, 0.8297, 0.6465], ["N", 0.4935, 0.4956, 0.6501], ["O", 0.0691, 0.007, 0.8096], ["O", 0.8166, 0.9931, 0.7831], ["O", 0.6435, 0.8025, 0.9643], ["N", 0.2527, 0.9109, 0.8106], ["O", 0.4766, 0.8037, 0.805], ["O", 0.1729, 0.5579, 0.6986], ["N", 0.6697, 0.1884, 0.8911], ["Ta", 0.1322, 0.6106, 0.8811], ["Al", 0.1623, 0.0284, 0.9392], ["Ta", 0.5154, 0.6854, 0.9329], ["N", 0.4693, 0.9706, 0.8604], ["O", 0.0633, 0.35, 0.9161], ["O", 0.0148, 0.092, 0.8681], ["Al", 0.6289, 0.6569, 0.6755], ["Al", 0.9651, 0.8284, 0.6695], ["O", 0.0022, 0.7051, 0.6918], ["Al", 0.7957, 0.9682, 0.6724], ["N", 0.6783, 0.3388, 0.6476], ["Ta", 0.5294, 0.0375, 0.7183], ["O", 0.4723, 0.9814, 0.964], ["O", 0.1602, 0.1775, 0.9175], ["Al", 0.7689, 0.3961, 0.8821], ["Ta", 0.5101, 0.3245, 0.9392], ["Al", 0.3247, 0.4942, 0.6669], ["N", 0.2867, 0.5417, 0.7552], ["Ta", 0.0441, 0.5051, 0.7433], ["O", 0.3265, 0.6939, 0.8695], ["Al", 0.6839, 0.3016, 0.8188], ["O", 0.2248, 0.5956, 0.8148], ["O", 0.3434, 0.5246, 0.918], ["O", 0.9796, 0.4783, 0.7831], ["O", 0.6688, 0.3776, 0.7866], ["O", 0.1815, 0.7211, 0.9184], ["O", 0.3947, 0.1483, 0.9152], ["Ta", 0.6429, 0.9901, 0.7804], ["O", 0.9108, 0.8075, 0.857], ["N", 0.3339, 0.1772, 0.6481], ["N", 0.5038, 0.8617, 0.748], ["N", 0.1522, 0.9894, 0.693], ["Al", 0.8476, 0.1835, 0.7171], ["O", 0.4952, 0.8494, 0.917], ["N", 0.6704, 0.0283, 0.6932], ["O", 0.4199, 0.1089, 0.756], ["N", 0.151, 0.3246, 0.6476], ["O", 0.1772, 0.7088, 0.7423], ["Al", 0.9785, 0.3134, 0.6624], ["Al", 0.373, 0.6041, 0.7937], ["O", 0.8427, 0.1753, 0.9659], ["Al", 0.9916, 0.6939, 0.9312], ["O", 0.0351, 0.5094, 0.962], ["N", 0.9575, 0.1403, 0.6916], ["Al", 0.1852, 0.4923, 0.9443], ["Ta", 0.4676, 0.1479, 0.8746], ["O", 0.1812, 0.8631, 0.9613], ["O", 0.8495, 0.6645, 0.6461], ["O", 0.0162, 0.3143, 0.7369], ["Ta", 0.2367, 0.0415, 0.7779], ["Ta", 0.3664, 0.7084, 0.7234], ["O", 0.8871, 0.4916, 0.7237], ["Al", 0.0031, 0.1116, 0.7908], ["O", 0.8705, 0.6645, 0.9611], ["Ta", 0.6246, 0.9934, 0.8867], ["N", 0.9854, 0.9884, 0.6462], ["Al", 0.5054, 0.2967, 0.77], ["Al", 0.5191, 0.3381, 0.6667], ["O", 0.6436, 0.3158, 0.9637], ["Al", 0.6622, 0.1653, 0.6649], ["Ta", 0.9794, 0.1648, 0.9417], ["O", 0.0142, 0.8697, 0.915], ["O", 0.6275, 0.409, 0.907], ["Ta", 0.3307, 0.8029, 0.8329], ["N", 0.3393, 0.8726, 0.7021], ["O", 0.7279, 0.9274, 0.8634], ["O", 0.117, 0.903, 0.7515], ["O", 0.2529, 0.0382, 0.8656], ["N", 0.51, 0.1743, 0.6928], ["N", 0.0165, 0.03, 0.963], ["N", 0.992, 0.4951, 0.6487], ["Ta", 0.1226, 0.1445, 0.6743], ["O", 0.8201, 0.1622, 0.6429], ["O", 0.6812, 0.7352, 0.9071], ["Ta", 0.8572, 0.8871, 0.8877], ["O", 0.0081, 0.255, 0.8114], ["O", 0.6419, 0.1198, 0.8075], ["O", 0.1033, 0.4256, 0.8631], ["O", 0.7132, 0.1352, 0.7477], ["N", 0.5545, 0.3048, 0.8477], ["O", 0.4394, 0.3821, 0.747], ["Ta", 0.8409, 0.4997, 0.68], ["Ta", 0.2555, 0.3493, 0.7404], ["N", 0.1526, 0.1751, 0.7634], ["N", 0.3384, 0.6693, 0.9615], ["O", 0.309, 0.3266, 0.8604], ["O", 0.8379, 0.036, 0.9135], ["O", 0.9252, 0.5497, 0.9015], ["N", 0.1143, 0.722, 0.8514], ["O", 0.3755, 0.2287, 0.8007], ["O", 0.5037, 0.025, 0.6437], ["O", 0.4444, 0.5116, 0.8108], ["O", 0.5065, 0.4917, 0.9608], ["Al", 0.4279, 0.3624, 0.8291], ["O", 0.8001, 0.8108, 0.6885], ["Ta", 0.0172, 0.4273, 0.8211], ["Ta", 0.1117, 0.907, 0.8407], ["Ta", 0.1446, 0.2743, 0.8818], ["N", 0.316, 0.6416, 0.6469], ["O", 0.8358, 0.306, 0.6884], ["O", 0.6681, 0.5045, 0.69], ["Ta", 0.3185, 0.0046, 0.6692], ["Al", 0.1444, 0.8319, 0.7187], ["N", 0.8504, 0.3978, 0.8432], ["Al", 0.17, 0.655, 0.6637], ["O", 0.3261, 0.1733, 0.9645], ["O", 0.6671, 0.8298, 0.6461], ["O", 0.2695, 0.3361, 0.6976]]}, "definitions": "The barrier for holes is the channel's valence edge less the insulator's, and that for electrons is the insulator's conduction edge less the channel's. By our own rule, the glass's valence edge passes over one filled level for every 20 anions, which in oxides usually puts it 0.2 to 0.7 eV under the highest, and with nitrogen can put it further. Its conduction edge passes over up to as many empty levels that are spread over fewer than ten atoms.", "run_times": ["r²SCAN and HSE06 on the channel's crystal (8 atoms): 8 s on 16 vCPUs (Intel Xeon).", "melt, quench and vibrations of the glass with PET-MAD, 6 runs (115 atoms): 1,092 to 2,468 s each on 4 vCPUs (AMD EPYC, Intel Xeon).", "r²SCAN relaxation of the glass in the DFT code, 6 runs (115 atoms): 115 to 683 s each on 16 vCPUs (AMD EPYC).", "levels of the glass in the DFT code, once with HSE06 and twice with dielectric-dependent PBE0, 6 runs (115 atoms): 207 to 1,092 s each on 16 vCPUs (AMD EPYC).", "melt and quench of the insulator on the channel with PET-MAD, 10 runs (288 atoms): 711 to 1,909 s each on 16 vCPUs (AMD EPYC, Intel Xeon).", "r²SCAN relaxation of the stack in the DFT code, 10 runs (384 atoms): 188 to 749 s each on 16 vCPUs (AMD EPYC, Intel Xeon)."]}